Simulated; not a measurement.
{"formula": "MgMn2V2O8", "space_group": "Amm2", "property": "lattice thermal conductivity", "of": {"temperature_K": 300}, "method": {"name": "the phonons' Boltzmann equation with three-phonon, four-phonon and isotope scattering but none by spins, and wave-like tunnelling between branches, on forces from r²SCAN+U", "program": "The DFT code, phono3py 4.13 and FourPhonon 1.3, with our own scripts for the force constants", "known_error": "In our test of r²SCAN near 300 K on 44 crystals that are bonded in three dimensions, it lay typically 13% above single crystals' measured values and 50% above polycrystals', and one in ten was off by a factor of 2. None of those was a metal or a magnet, or held hydrogen."}, "notes": ["The crystal is taken as perfectly ordered, and any mixing of its elements on one kind of site, as in a solid solution, would usually lower the conductivity, and greatly if their masses differ widely.", "The conductivity is a mean over directions, for the perfect lattice as it is at 0 K, whether or not that survives to this temperature.", "The force constants were fitted to the forces in 54 randomly displaced supercells, with Born charges found by perturbation theory with PBEsol+U, on the crystal as relaxed in that, with a U of 3.9 eV on Mn and 2.4 eV on V.", "The forces are those of the antiferromagnetic state that was calculated, at 0 K. Heat that the spins carry is left out, and so is their scattering of phonons. That scattering would lower the lattice's part, above all where the spins are disordered. In our test at 300 K, MnF₂, MnO and MnTe, and NiO and Fe₂O₃ with a U, came out at 0.7 to 1.4 times their measured conductivities, but Cr₂O₃ at 3.4 times.", "The strongest bonds set the cubic forces' share, which says little of a loosely held atom.", "The carriers' medians are weighted by the heat that each mode carries, and that of the free path needn't be the product of the other two. These medians follow whichever modes still carry the heat, so more scattering can raise them.", "Branches are counted from the lowest at each wavevector.", "The phonons' mesh has 630 wavevectors, and a listed mode's share of the heat is that of all its equivalent wavevectors together. The modes nearest Γ also stand for the longer waves that the mesh misses, so their shares, and those of the lowest frequencies, depend on the mesh.", "Tunnelling between branches is in the conductivity, and is left out of the shares of the heat and of the medians.", "An element's sites are numbered in the order in which the structure lists them.", "The heat capacity and the diffusivity too are the vibrations' alone.", "Wavevectors q are in the reciprocal axes of the conventional cell.", "The remaining notes are on the crystal's structure and ground state.", "In our tests on oxides of divalent Mn or Ni, the gap in r²SCAN with a U was mostly too narrow, by up to 1.8 eV.", "r²SCAN+U can choose the wrong magnetic order, or give one to a crystal that really has none."], "caution": "The crystal's structure or ground state is in some doubt; see the notes after the results.", "structure": {"cell": {"a": 6.418, "b": 5.751, "c": 8.754}, "sites": [["Mg", "2a", 0, 0, 0], ["Mn", "4c", 0.2586, 0, 0.3414], ["V", "2a", 0, 0, 0.6893], ["V", "2b", 0.5, 0, 0.9838], ["O", "4c", 0.2067, 0, 0.5769], ["O", "4c", 0.2753, 0, 0.0947], ["O", "4d", 0, 0.2372, 0.822], ["O", "4e", 0.5, 0.2424, 0.8709]], "relaxed_in": "r²SCAN+U (U = 1.7 eV on Mn and 1 eV on V)", "starting_structure": "a calculated one from the Materials Project"}, "values": {"conductivity_W_per_m_K": 3.2, "conductivity_by_axis_W_per_m_K": {"a": 2.8, "b": 3.7, "c": 3.0}, "isotopically_pure_conductivity_W_per_m_K": 3.2, "conductivity_in_100_nm_grains_W_per_m_K": 2.5, "conductivity_by_axis_within_one_100_nm_grain_W_per_m_K": {"a": 2.3, "b": 3.0, "c": 2.3}, "frequency_below_which_heat_is_carried_in_100_nm_grains_cm-1": {"50%": 86, "90%": 246}, "percent_of_heat_by_the_lowest_three_branches_in_100_nm_grains": 59, "lattice_thermal_diffusivity_mm2_per_s": 1.3, "isochoric_heat_capacity_MJ_per_m3_K": 2.5, "heat_carriers": {"median_free_path_nm": 14, "median_speed_km_per_s": 2.9, "median_lifetime_ps": 4.2, "percent_of_heat_capacity_that_carries_half_the_heat": 0.91}, "frequency_below_which_heat_is_carried_cm-1": {"50%": 64, "90%": 208}, "percent_of_heat_by_frequency_cm-1": {"0 to 50": 33, "50 to 100": 35, "100 to 150": 14, "150 to 200": 6, "200 to 250": 4, "250 to 300": 2, "300 to 350": 1, "over 350": 5}, "percent_of_heat_by_branch": {"1": 17, "2": 32, "3": 19, "4": 6, "5": 5, "6": 2, "7 to 39": 20}, "modes_that_carry_the_most_heat": [{"branch": 3, "at": "q = (0, 0, 1/5)", "equivalent_wavevectors": 2, "frequency_cm-1": 51, "speed_km_per_s": 6.5, "lifetime_ps": 16, "percent_of_heat": 3.9}, {"branch": 2, "at": "q = (1/7, 0, 0)", "equivalent_wavevectors": 2, "frequency_cm-1": 25, "speed_km_per_s": 3.3, "lifetime_ps": 52, "percent_of_heat": 3.3}, {"branch": 2, "at": "q = (0, 0, 1/5)", "equivalent_wavevectors": 2, "frequency_cm-1": 25, "speed_km_per_s": 3.2, "lifetime_ps": 53, "percent_of_heat": 3.3}, {"branch": 3, "at": "q = (0, 1/9, 0)", "equivalent_wavevectors": 2, "frequency_cm-1": 45, "speed_km_per_s": 6.8, "lifetime_ps": 14, "percent_of_heat": 3.0}, {"branch": 3, "at": "q = (0, 1/9, 1/5)", "equivalent_wavevectors": 4, "frequency_cm-1": 63, "speed_km_per_s": 6.0, "lifetime_ps": 8.4, "percent_of_heat": 2.8}, {"branch": 2, "at": "q = (0, 1/9, 0)", "equivalent_wavevectors": 2, "frequency_cm-1": 21, "speed_km_per_s": 3.2, "lifetime_ps": 57, "percent_of_heat": 2.7}, {"branch": 2, "at": "q = (1/7, 1/9, 0)", "equivalent_wavevectors": 4, "frequency_cm-1": 36, "speed_km_per_s": 3.3, "lifetime_ps": 23, "percent_of_heat": 2.3}, {"branch": 2, "at": "q = (1/7, 1/9, 1/5)", "equivalent_wavevectors": 8, "frequency_cm-1": 45, "speed_km_per_s": 3.7, "lifetime_ps": 9.1, "percent_of_heat": 2.1}], "heat_capacity_weighted_anharmonic_linewidth_percent_of_frequency": 3.4, "cubic_forces_at_classical_thermal_displacements_percent_of_harmonic": 15, "four_phonon_percent_of_heat_carrying_phonons_scattering": 10, "tunnelling_percent_of_conductivity": 13}, "ground_state": {"method": "r²SCAN+U", "program": "dft", "energy_above_hull_meV_per_atom": 67, "magnetic_order": "antiferromagnetic"}, "notes_on_the_results": {"notes": ["The conductivity would be 11% higher without four-phonon scattering, and unchanged in the relaxation-time approximation.", "Our own correction for the longest sound waves, which phono3py's mesh samples poorly, gives 13% of the conductivity.", "The grains' walls are taken to scatter every phonon. The conductivity in grains includes 0.43 W/(m K) of tunnelling, which was calculated again with the walls' scattering added to the modes' widths. The values by axis within one grain include tunnelling.", "Tunnelling isn't calculated again for the mean values without four-phonon scattering and with one isotope of each element, but is held at 0.43 W/(m K).", "By the fitted force constants, the lowest optical mode at Γ is 78 cm⁻¹, moving the atoms mostly along b, with 48% of its kinetic energy on Mg and 47% on O (27% on O1 and 14% on O3); and the lowest mode of the waves that double the cell, at q = (1/2, 0, 0), is 57 cm⁻¹, moving the atoms mostly along b, with 42% of its kinetic energy on Mg, 24% on Mn, 21% on O (20% on O3) and 12% on V (12% on V1). A mode can be low because its atoms are heavy, so these shares needn't show which atom is held most loosely.", "A separate calculation of its harmonic spectrum, by frozen waves, found no imaginary mode at its own wavevectors.", "The remaining notes are on the crystal's structure and ground state.", "Learned potentials relaxed some other structures of this formula and put them higher, and DFT didn't calculate them, so one may still be lower."]}, "run_times": {"this_property": ["Drawing of randomly displaced supercells: 2 s on 4 vCPUs (AMD EPYC).", "r²SCAN+U single point, 58 runs (spin-polarised): from 9 s (78 atoms, 4 k-points) to 2.4 min (130 atoms, 6 k-points) on 16 vCPUs, summing to 56 min.", "PBEsol+U single point (26 atoms, 36 k-points, spin-polarised): 32 s on 4 vCPUs (Intel Xeon).", "PBEsol+U single point (26 atoms, 120 k-points, spin-polarised): 34 s on 16 vCPUs (Intel Xeon).", "PBEsol+U relaxation (26 atoms, 36 k-points, spin-polarised, 5 steps): 19 s on 16 vCPUs (Intel Xeon).", "PBEsol+U single point with band energies, 2 runs (26 atoms, 120 k-points, spin-polarised): 15 s (bands at 18 k-points) and 80 s (bands at 73 k-points) on 16 vCPUs.", "PBEsol+U DFPT permittivity and Born charges with their ground state (26 atoms, 48 k-points, further k-points of its own for the field's response, spin-polarised): 56 s on 16 vCPUs (Intel Xeon).", "phono3py and FourPhonon, phonon Boltzmann transport with three-phonon scattering and randomly sampled four-phonon processes, after a fit of force constants to given forces (13 atoms, 630 three-phonon q-points): 4.7 min on 16 vCPUs (AMD EPYC).", "Together these used 17 vCPU-hours."]}}